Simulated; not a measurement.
{"formula": "YCuO2", "space_group": "R-3m", "property": "electric field gradients and quadrupole couplings", "method": {"name": "r²SCAN", "program": "dft", "known_error": "In our tests on 74 crystals, 83 quadrupole couplings of various elements lay typically 10% from the measured ones, and within 25% four times in five, though small ones can be far off."}, "notes": ["The gradients are for atoms at rest. Vzz is the tensor's principal value of largest size. A coupling is the size of eQVzz/h, for the isotope's tabulated quadrupole moment Q (Stone, IAEA, INDC(NDS)-0833, 2021).", "The remaining notes are on the crystal's structure and ground state.", "r²SCAN binds monovalent Cu in oxides too weakly against divalent Cu and the metal, by about 0.1 eV for each Cu atom in our test against measurement. So it makes Cu₂O unstable against CuO and Cu, though the real one is stable.", "r²SCAN puts Cu's and Ag's filled d levels too high, so such a compound's gap is typically 0.8 to 1.5 eV too narrow, and can close."], "structure": {"cell": {"a": 3.533, "c": 17.001}, "sites": [["Y", "3a", 0, 0, 0], ["Cu", "3b", 0, 0, 0.5], ["O", "6c", 0, 0, 0.3936]], "relaxed_in": "r²SCAN", "starting_structure": "a calculated one from the Materials Project"}, "values": {"sites": {"Y": {"Vzz_1e21_V_per_m2": 11.8, "asymmetry": 0.0}, "Cu": {"Vzz_1e21_V_per_m2": -9.03, "asymmetry": 0.0, "Vzz_axis": "along c (towards a neighbouring O)", "isotope": "63Cu", "quadrupole_coupling_size_MHz": 48.0, "highest_NQR_line_MHz": 24.0}, "O": {"Vzz_1e21_V_per_m2": 4.63, "asymmetry": 0.0, "isotope": "17O", "quadrupole_coupling_size_MHz": 2.87, "highest_NQR_line_MHz": 0.861}}}, "ground_state": {"method": "r²SCAN", "program": "dft", "energy_above_hull_meV_per_atom": 21, "magnetic_order": "none"}, "notes_on_the_results": {"notes": ["By Löwdin's projections, Cu's d orbitals hold 9.63 electrons, and dxy + dx²−y² − (dxz + dyz)/2 − dz² is +0.33, with z along the axis of Vzz. These counts move charge from anions to cations, so they compare only between sites with like neighbours, and to about 0.03 electron. A positive imbalance makes Vzz more positive, but uneven p orbitals, which aren't counted, often outweigh it."]}, "run_times": {"this_property": ["r²SCAN single point with electric field gradients (4 atoms, 784 k-points): 4 s on 4 vCPUs (AMD EPYC).", "r²SCAN single point (4 atoms, 784 k-points): 4 s on 4 vCPUs (AMD EPYC).", "Together these used 32 vCPU-seconds."]}}